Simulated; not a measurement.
{"formula": "Ca2Ag5Al5", "space_group": "Pmmm", "property": "Bader charges", "method": {"name": "r²SCAN, with Bader's analysis of the density", "program": "our DFT code", "known_error": "In our tests on over 100 crystals, our DFT code's and VASP's mean charges of an element differed by 0.01 e in the median, and by about 0.3 e at most, in perchlorates, where our DFT code's match a calculation with all the electrons."}, "notes": ["Sites are numbered by element in the order of the structure's list, and are given only where an element's atoms differ by 0.05 e or more.", "A Bader charge is not an oxidation state: in a salt it's usually smaller, and in an alloy it also counts how the atoms share the space.", "Our own script averages the atoms' charges, and gives any maximum of the density on a bond between two like atoms of a non-metal or metalloid to those atoms.", "Electrons between the atoms, as in an electride, count as an atom's unless the density has a maximum there."], "caution": "The crystal's structure or ground state is in some doubt; see the notes after the results.", "values": {"mean_charges_e": {"Ca": 1.41, "Ag": -1.12, "Al": 0.55}, "charges_of_unlike_sites_e": {"Ag1": -0.82, "Ag2": -1.09, "Ag3": -1.3, "Al1": 0.34, "Al2": 0.61}, "mean_basin_volumes_Å3": {"Ca": 14.5, "Ag": 24.1, "Al": 16.6}}, "structure": {"cell": {"a": 4.427, "b": 5.445, "c": 9.637}, "sites": [["Ca", "1a", 0, 0, 0], ["Ca", "1g", 0, 0.5, 0.5], ["Ag", "1d", 0.5, 0, 0.5], ["Ag", "2q", 0, 0, 0.3196], ["Ag", "2r", 0, 0.5, 0.166], ["Al", "1f", 0.5, 0.5, 0], ["Al", "4v", 0.5, 0.252, 0.253]], "relaxed_in": "r²SCAN", "starting_structure": "a calculated one from the Open Quantum Materials Database"}, "ground_state": {"method": "r²SCAN", "program": "our DFT code", "energy_above_hull_meV_per_atom": 1, "magnetic_order": "none"}, "notes_on_the_results": {"notes": ["The remaining notes are on the crystal's structure and ground state.", "Learned potentials relaxed some other structures of this formula and put them higher, and DFT didn't calculate them, so one may still be lower."]}, "run_times": {"this_property": ["Our DFT code, r²SCAN single point with Bader charges (12 atoms, 392 k-points): 12 s on 16 vCPUs (AMD EPYC)."]}}